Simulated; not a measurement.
{"formula": "SrMg5In6", "space_group": "Cmmm", "property": "electric field gradients and quadrupole couplings", "method": {"name": "r²SCAN", "program": "dft", "known_error": "In our tests on 74 crystals, 83 quadrupole couplings of various elements lay typically 10% from the measured ones, and within 25% four times in five, though small ones can be far off."}, "notes": ["The gradients are for atoms at rest. Vzz is the tensor's principal value of largest size. A coupling is the size of eQVzz/h, for the isotope's tabulated quadrupole moment Q (Stone, IAEA, INDC(NDS)-0833, 2021). A site's number counts its element's sites in the structure's order.", "Spin–orbit coupling is left out, which can move the gradients at and beside In. In our tests it moved some heavy elements' by next to nothing, and Bi's in Bi₂Se₃ by over half."], "caution": "Some of these results are doubtful; see the notes after them.", "structure": {"cell": {"a": 4.686, "b": 14.117, "c": 8.861}, "sites": [["Sr", "2a", 0, 0, 0], ["Mg", "2d", 0, 0, 0.5], ["Mg", "4i", 0, 0.3207, 0], ["Mg", "4j", 0, 0.3314, 0.5], ["In", "4l", 0, 0.5, 0.2688], ["In", "8n", 0, 0.1717, 0.264]], "relaxed_in": "r²SCAN", "starting_structure": "a calculated one from the Alexandria database"}, "values": {"sites": {"Sr": {"Vzz_1e21_V_per_m2": null}, "Mg1": {"Vzz_1e21_V_per_m2": -0.24, "asymmetry": 0.01, "isotope": "25Mg", "quadrupole_coupling_size_MHz": 1.13, "highest_NQR_line_MHz": 0.34}, "Mg2": {"Vzz_1e21_V_per_m2": 0.29, "asymmetry": 0.19, "isotope": "25Mg", "quadrupole_coupling_size_MHz": 1.39, "highest_NQR_line_MHz": 0.414}, "Mg3": {"Vzz_1e21_V_per_m2": null}, "In1": {"Vzz_1e21_V_per_m2": -5.14, "asymmetry": 0.76, "Vzz_axis": "along c", "isotope": "115In", "quadrupole_coupling_size_MHz": 96.0, "highest_NQR_line_MHz": 15.2}, "In2": {"Vzz_1e21_V_per_m2": -5.26, "asymmetry": 0.25, "Vzz_axis": "at 29° to its shortest bond (to Mg)", "isotope": "115In", "quadrupole_coupling_size_MHz": 98.1, "highest_NQR_line_MHz": 16.3}}}, "ground_state": {"method": "r²SCAN", "program": "dft", "energy_above_hull_meV_per_atom": 69, "magnetic_order": "none"}, "notes_on_the_results": {"notes": ["In 10²¹ V/m², Vzz comes out as −1.01 (asymmetry 0.38) at Sr and +0.15 (asymmetry 0.54) at Mg3. That isn't given as a value, since it changes much with the k-points.", "At In1, a coarser mesh of k-points changes the gradient by 9%.", "By Löwdin's projections, In1's p orbital along the axis of Vzz holds 0.98 electrons, and the two across it 0.76 each on average; In2's p orbital along the axis of Vzz holds 1.04 electrons, and the two across it 0.82 each on average. These counts move charge from anions to cations, so they compare only between sites with like neighbours, and to about 0.03 electron. In our tests such counts followed large changes of a gradient, but not always those of about 10%.", "At Mg1 and Mg2, a coarser mesh of k-points may change the gradient by up to a quarter, or by 0.04 × 10²¹ V/m² where it is small."]}, "run_times": {"this_property": ["r²SCAN single point with electric field gradients, 2 runs (12 atoms): 9 s (324 k-points) and 20 s (750 k-points) on 16 vCPUs.", "r²SCAN single point (12 atoms, 324 k-points): 18 s on 16 vCPUs (AMD EPYC).", "Together these used 13 vCPU-minutes."]}}